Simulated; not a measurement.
{"formula": "CoTiRuO6", "space_group": "P-31c", "property": "relaxed structure and formation energy", "method": {"name": "r²SCAN+U (U = 2.3 eV on Co and 1.4 eV on Ti)", "program": "dft", "known_error": "On oxides and halides with a U in our tests, it missed measured formation enthalpies by 0.03 eV per atom and volumes by 1% on average. Its competing phases and elements may have used any of our builds. Put on one zero, their energies agreed within 0.13 meV per atom in nine of ten, but about one magnetic run in fifty ended in another state."}, "notes": ["A learned potential took the relaxation's first steps, and DFT finished it. No distortion of lower symmetry was looked for, except any that an order of spins or orbitals brings, so the crystal may be unstable against one.", "The hull is built from a list of measured and predicted phases of these elements, in the same method. Most of those were relaxed by a learned potential and then loosely by DFT, which in a few left the potential's cell as it was.", "The energies of the metals with a U, and of O₂, F₂ and Cl₂, each have a shift that is fitted to measured formation enthalpies.", "The states at the Fermi level are averaged over about 0.1 eV.", "Our list of phases has no other structure of this formula, so none was compared.", "The calculation leaves out spin–orbit coupling, which is strong on Ru, and can change or remove the moments, and with them the order and any gap.", "r²SCAN+U can choose the wrong magnetic order, or give one to a crystal that really has none."], "caution": "Some of these results are doubtful; see the notes after them.", "values": {"formation_energy_eV_per_atom": -1.795, "energy_above_hull_meV_per_atom": 95, "band_gap_eV": 0.0, "states_at_fermi_level_per_eV_per_atom": 0.29, "unenhanced_sommerfeld_coefficient_mJ_per_K2_per_mol_of_atoms": 0.68, "density_g_per_cm3": 5.39, "volume_Å3_per_atom": 10.4, "magnetic_order": "ferrimagnetic", "kind_of_order_is_decided_in_this_method": true, "net_moment_μB_per_formula_unit": 1.0, "dimensions_of_bonding": 3, "is_polar": false, "nearest_neighbours_Å": {"Ru–O": 1.92, "Ti–O": 1.95, "Co–O": 2.07}, "neighbours": {"Co": "6 O at 2.07 Å [CoO₆ octahedron, angles 87 to 93°]", "Ti": "6 O at 1.95 Å [TiO₆ octahedron, angles 83 to 94°]", "Ru": "6 O at 1.92 Å [RuO₆ octahedron, angles 85 to 93°]", "O": "1 Ru at 1.92 Å, 1 Ti at 1.95 Å and 1 Co at 2.07 Å"}, "shortest_distances_of_other_pairs_Å": {"Ti–Ru": 2.88, "Co–Ti": 3.61, "Co–Ru": 3.61}, "lowest_mixture_of_other_formulas": [{"formula": "CoRu2O6", "space_group": "P4_2/mnm", "share_of_atoms": 0.5, "formation_energy_eV_per_atom": -1.24, "structure_is_by_analogy": true}, {"formula": "TiO2", "space_group": "I4_1/amd", "share_of_atoms": 0.333, "formation_energy_eV_per_atom": -3.301, "structure_is_from": "the Materials Project"}, {"formula": "Co3O4", "space_group": "Fd-3m", "share_of_atoms": 0.13, "formation_energy_eV_per_atom": -1.309, "structure_is_from": "the Materials Project"}, {"formula": "O2", "share_of_atoms": 0.037}], "energy_above_that_mixture_meV_per_atom": 95}, "structure": {"cell": {"a": 4.99, "c": 8.684}, "sites": [["Co", "2b", 0, 0, 0], ["Ti", "2c", "1/3", "2/3", 0.25], ["Ru", "2d", "2/3", "1/3", 0.25], ["O", "12i", 0.0043, 0.3495, 0.6294]], "relaxed_in": "r²SCAN+U (U = 2.3 eV on Co and 1.4 eV on Ti)", "before_relaxation": {"source": "a calculated one from the Alexandria database", "space_group": "P-31c", "cell": {"a": 5.019, "c": 8.819}, "sites": [["Co", "2b", 0, 0, 0], ["Ti", "2c", "1/3", "2/3", 0.25], ["Ru", "2d", "2/3", "1/3", 0.25], ["O", "12i", 0.0024, 0.3462, 0.6293]]}}, "notes_on_the_results": {"notes": ["Through its 6 O, Co shares corners with 6 Ti and 6 Ru. Through its 6 O, Ti shares edges with 3 Ru, and corners with 6 Co. Through its 6 O, Ru shares edges with 3 Ti, and corners with 6 Co.", "The formation energy is relative to Co's fitted energy, Ti's fitted energy, hcp Ru and O₂'s fitted energy.", "The TiO₂ in the mixture lies 8 meV per atom below its usual form, which is in space group P4_2/mnm (COD 9001681).", "The Co and Ru ions lie on a symmetry axis and, by a rough count from the net moment, may have their d level partly filled, and no run started from a Jahn–Teller distortion that alternates from ion to ion. So r²SCAN+U could have missed a gap that needs such a distortion, or an order of the orbitals or charges.", "Occupations of the d shells' natural orbitals, out of 1 for each spin, with U = 2.3 eV on Co and 1.4 eV on Ti: Co, majority 1.00, 0.99 × 2, 0.97 × 2 and minority 0.93 × 2, 0.14 × 2, 0.06; Ti, 0.30 × 2, 0.17 × 2, 0.16 in both spins.", "The electrons with a U may settle in several states, and this is the lowest that a search found in this cell.", "It has no gap, as the valence and conduction bands overlap, by at least 0.21 eV.", "The crystal comes out as a metal with its U, which suits insulators: a U favours moments, and an order of charges or orbitals that would open a gap can be missed."]}, "run_times": {"relaxation_and_ground_state": ["The learned potential PET-OMat, first guess at the structure, which DFT may not use (18 atoms): 9 s on 4 vCPUs (AMD EPYC).", "r²SCAN+U single point, 8 runs (18 atoms): from 21 s (48 k-points, spin-polarised, light settings) to 48 s (144 k-points, spin-polarised, light settings) on 4 vCPUs (Intel Xeon), summing to 4.3 min.", "r²SCAN+U single point, 8 runs (spin-polarised): from 18 s (18 atoms, 144 k-points, light settings) to 65 s (36 atoms, 72 k-points, light settings) on 16 vCPUs, summing to 4.1 min.", "r²SCAN+U search for the lowest filling of the orbitals, 2 runs (18 atoms, 18 k-points, spin-polarised, light settings): 30 s to 6.2 min each on 4 vCPUs (Intel Xeon).", "r²SCAN+U relaxation, 4 runs: from 17 s (18 atoms, 320 k-points, 7 steps) to 1.8 min (36 atoms, 90 k-points, spin-polarised, 6 steps) on 16 vCPUs (Intel Xeon), summing to 3.2 min.", "r²SCAN+U single point (18 atoms, 75 k-points, spin-polarised): 6.1 min on 4 vCPUs (Intel Xeon).", "r²SCAN+U single point with band energies, 4 runs (18 atoms, 600 k-points, spin-polarised): from 21 s (bands at 151 k-points) to 61 s (bands at 474 k-points) on 16 vCPUs, summing to 2.4 min.", "Together these used 3.7 vCPU-hours."]}}